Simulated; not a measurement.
{"formula": "Ca4N2S", "space_group": "Cmcm", "property": "effective masses", "method": {"name": "r²SCAN without spin–orbit coupling or phonons, as the bare bands' conductivity masses, averaged over each edge's carriers at 300 K", "program": "The DFT code and BoltzTraP2 26.3.1", "known_error": "In our tests against HSE06 with spin–orbit coupling, r²SCAN's mean masses were 8% off for the electrons of 12 semiconductors and 13% off for the holes of nine, which were mostly too light."}, "notes": ["A carrier's mass is the harmonic mean over directions.", "The distance to the next band is the least at one k-point, among the states within 0.1 eV of the edge.", "Coordinates of k are in the reciprocal axes of the conventional cell.", "The remaining notes are on the crystal's structure and ground state.", "The gap in r²SCAN is typically 20 to 30% too narrow, by our tests."], "values": {"electron_mass_mₑ": 0.54, "electron_masses_by_direction_mₑ": {"along b": 0.5, "along a": 0.52, "along c": 0.6}, "electron_density_of_states_mass_mₑ": 0.49, "effective_density_of_conduction_states_at_300_K_per_cm3": 8.7e+18, "conduction_bottom_at": "Γ", "distance_to_the_next_conduction_band_eV": 0.28, "hole_mass_mₑ": 1.4, "hole_masses_by_direction_mₑ": {"along a": 0.6, "along b": 4.1, "along c": 5.8}, "hole_density_of_states_mass_mₑ": 2.2, "effective_density_of_valence_states_at_300_K_per_cm3": 8.1e+19, "valence_top_at": "zone-boundary point k = (0, 1, 0)", "distance_to_the_next_valence_band_eV": 0.0}, "structure": {"cell": {"a": 3.667, "b": 12.106, "c": 11.931}, "sites": [["Ca", "4a", 0, 0, 0], ["Ca", "4c", 0, 0.4439, 0.25], ["Ca", "8f", 0, 0.2642, 0.604], ["N", "8f", 0, 0.3639, 0.069], ["S", "4c", 0, 0.1111, 0.25]], "relaxed_in": "r²SCAN", "starting_structure": "a calculated one from the Alexandria database"}, "ground_state": {"method": "r²SCAN", "program": "dft", "energy_above_hull_meV_per_atom": 17, "magnetic_order": "none"}, "run_times": {"this_property": ["r²SCAN single point with band energies, 2 runs (14 atoms, 48 k-points): 9 s (bands at 4 k-points) and 20 s (bands at 50 k-points) on 4 vCPUs (AMD EPYC).", "r²SCAN single point with band energies, 4 runs (14 atoms, 48 k-points): from 9 s (bands at 246 k-points) to 13 s (bands at 115 k-points) on 16 vCPUs (AMD EPYC), summing to 46 s.", "BoltzTraP2, band interpolation and Boltzmann transport (14 atoms, 8 bands, 375 irreducible k-points): 18 s on 4 vCPUs (AMD EPYC).", "Together these used 15 vCPU-minutes."]}}